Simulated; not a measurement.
{"formula": "PuBr3F", "space_group": "P1", "property": "orbital make-up of the electronic states", "method": {"name": "r²SCAN+rVV10, with Löwdin's projections of the states", "program": "our DFT code", "known_error": "In our tests on 61 crystals, our DFT code and VASP agreed within 0.05 eV on a centre and 1 point on a share nine times in ten, but another choice of orbitals often changes a share by 10 to 60% of itself, and typically moves a centre by 0.1 eV, or by 0.3 for an early metal's d and 0.7 for a metal's p."}, "notes": ["Our DFT code projects the states on free atoms' orbitals, made orthogonal by Löwdin's method, and our own script averages over energy, so counts and shares are approximate.", "A shell's centre is the mean energy of the middle 80% of its filled states, over all its element's atoms, and its marks are the means around their 10% and 90% points. Its count includes its share of the bonds, so a formally empty shell has one too.", "What a shell has below the lowest energy that is counted, as in the 2s bands of N, O and F, is left out, so its count can be short.", "Energies are from the valence-band top, and states are counted down to −12 eV. A shell may have gaps between its marks, so its centre is a mean and needn't be a level. Weight in a distant band can pull a mark far out, and the centre too.", "In reality the 5f states of Pu are much changed by spin–orbit coupling and by correlation, which are left out, so their figures are only a rough guide.", "The shares of the highest filled and the lowest empty state are means over any states that are degenerate with them. Those within 0.3 eV can differ, since a flatter band nearby can outweigh that state.", "The rest of the states lies in shells that aren't named, such as most elements' outer s, or in no orbital, as between the atoms. Most metals' empty p shells aren't projected on, so their neighbours' counts and shares take in part of that weight.", "The d shell of Pu is wide enough to take in part of the neighbours' states, so its weight in the filled states can be too high.", "These states are calculated without spin–orbit coupling, which would split Br 4p.", "The remaining notes are on the crystal's structure and ground state.", "A partly filled 5f shell has several states in r²SCAN, and a calculation can end in one that is up to 0.1 eV per atom above the lowest, with another gap and another ranking of the magnetic orders.", "r²SCAN puts the filled 5f levels of plutonium too high and the empty ones too low, so the real gap may be much wider than r²SCAN's, as it was by 1.5 to 2 eV in our tests of three dioxides.", "r²SCAN+rVV10 can choose the wrong magnetic order, or give one to a crystal that really has none."], "caution": "The crystal's structure or ground state is in some doubt; see the notes after the results.", "values": {"filled_shells": {"Pu 6d": {"electrons_per_atom": 1.5, "centre_eV": -2.77, "lower_mark_eV": -5.1, "upper_mark_eV": -1.0}, "Pu 5f": {"electrons_per_atom": 4.9, "centre_eV": -1.38, "lower_mark_eV": -2.7, "upper_mark_eV": -0.5}, "Br 4p": {"electrons_per_atom": 5.2, "centre_eV": -1.65, "lower_mark_eV": -2.9, "upper_mark_eV": -0.4}, "F 2p": {"electrons_per_atom": 5.4, "centre_eV": -4.63, "lower_mark_eV": -5.6, "upper_mark_eV": -3.3}}, "shares_within_0.3_eV_of_the_valence_band_top_percent": {"Br 4p": 77, "Pu 5f": 19, "Pu 6d": 2, "F 2p": 1, "the rest": 1}, "shares_within_0.3_eV_of_the_conduction_band_bottom_percent": {"Pu 5f": 85, "Br 4p": 12, "F 2p": 1, "Pu 6d": 1, "the rest": 1}, "shares_of_the_highest_filled_state_percent": {"Br 4p": 74, "Pu 5f": 22, "Pu 6d": 2, "F 2p": 1, "the rest": 1}, "shares_of_the_lowest_empty_state_percent": {"Pu 5f": 90, "Br 4p": 8, "Pu 6d": 1, "F 2p": 1, "the rest": 1}, "other_spins_edge_below_the_valence_band_top_eV": 0.14, "other_spins_edge_above_the_conduction_band_bottom_eV": 1.2, "top_and_bottom_have_opposite_spins": false}, "structure": {"cell": {"a": 7.471, "b": 7.47, "c": 6.813, "alpha": 112.31, "beta": 92.28, "gamma": 115.48}, "sites": [["Pu", "1a", 0, 0, 0], ["Pu", "1a", 0.5195, 0.0656, 0.8185], ["Br", "1a", 0.1449, 0.7017, 0.8034], ["Br", "1a", 0.2193, 0.203, 0.7475], ["Br", "1a", 0.3981, 0.2459, 0.2515], ["Br", "1a", 0.3884, 0.8093, 0.3887], ["Br", "1a", 0.824, 0.7731, 0.22], ["Br", "1a", 0.8781, 0.3088, 0.2077], ["F", "1a", 0.7035, 0.8821, 0.7875], ["F", "1a", 0.7199, 0.3076, 0.7522]], "relaxed_in": "r²SCAN+rVV10", "starting_structure": "a calculated one from the Alexandria database"}, "ground_state": {"method": "r²SCAN+rVV10", "program": "our DFT code", "energy_above_hull_meV_per_atom": 118, "magnetic_order": "ferromagnetic", "kind_of_order_is_decided_in_this_method": false}, "notes_on_the_results": {"notes": ["The remaining notes are on the crystal's structure and ground state.", "The crystal's relaxation moved far from the starting structure.", "The ground state's moments on plutonium are the spins alone, without the orbital moments that spin–orbit coupling brings. The real moments on plutonium, and their order, may be quite different, or they may vanish.", "The magnetic order is undecided, since the lowest states are too close to rank with confidence.", "The gap depends on the order: in r²SCAN+rVV10 and on the same k-points, another state, with opposed spins and no net moment, has a gap that is 0.09 eV wider."]}, "run_times": {"this_property": ["Our DFT code, r²SCAN+rVV10 single point with density of states (10 atoms, 5×5×5 k-mesh, 9×9×9 k-mesh for the density of states, spin-polarised): 11 min on 16 vCPUs (Intel Xeon)."]}}